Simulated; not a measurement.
{"formula": "Li2CrCl4", "space_group": "C2/m", "property": "band gap", "method": {"name": "HSE06, without phonons or spin–orbit coupling", "program": "dft", "known_error": "In our tests on 44 magnetic insulators of 3d metals, HSE06 missed the measured gap, mostly an edge of absorption, by 0.7 eV on average, and was usually too wide."}, "notes": ["Whether the gap is direct is judged in the zone of the magnetic cell, which is twice as large as the crystal's primitive cell and folds its bands.", "Excitations within a partly filled d shell can absorb light far below this gap.", "The remaining notes are on the crystal's structure and ground state.", "r²SCAN+U can choose the wrong magnetic order, or give one to a crystal that really has none."], "structure": {"cell": {"a": 7.393, "b": 10.086, "c": 3.727, "beta": 93.33}, "sites": [["Li", "4e", 0.25, 0.25, 0], ["Cr", "2c", 0, 0, 0.5], ["Cl", "4h", 0, 0.2396, 0.5], ["Cl", "4i", 0.2427, 0, 0.9558]], "relaxed_in": "r²SCAN+U (U = 1 eV on Cr)", "starting_structure": "a calculated one from the Materials Project"}, "values": {"band_gap_eV": 3.27, "gap_type": "indirect", "least_direct_gap_eV": 3.35, "sizes_of_the_largest_moments_within_atomic_spheres_μB": {"Cr": 3.45}}, "ground_state": {"method": "r²SCAN+U", "program": "dft", "energy_above_hull_meV_per_atom": 7, "band_gap_eV": 1.59, "magnetic_order": "antiferromagnetic"}, "notes_on_the_results": {"notes": ["The remaining notes are on the crystal's structure and ground state.", "The crystal lies 7 meV per atom above another structure of this formula, one from the Materials Project in space group C2/c."]}, "run_times": {"this_property": ["HSE06 single point with band energies (14 atoms, 3×3×3 k-mesh, bands at 6 k-points, spin-polarised): 32 s on 16 vCPUs (AMD EPYC)."]}}